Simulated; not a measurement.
{"formula": "Sr5P4", "space_group": "Cmce", "property": "electronic permittivity and Born charges", "method": {"name": "HSE06 perturbation theory, with the ions held, on the structure from r²SCAN+rVV10", "program": "dft", "known_error": "In our tests of HSE06 on 19 crystals without moments, the electronic permittivity was typically 2% from the measured one, and at worst 35% too low."}, "notes": ["The indices and the reflectance, at normal incidence, hold well below the gap and above the vibrations, and the polarisability is by Clausius and Mossotti's relation. A single permittivity is a mean over directions, and the single index and the reflectance follow from the mean electronic permittivity. The principal indices are listed lowest first, and the birefringence is their spread.", "Tensors have x along a and y in the plane of a and b, and a Born tensor is that of the atom at its site's listed position, with a row for each direction of the field. An element's sites are numbered in the structure's order.", "The structure's stability wasn't tested in HSE06."], "caution": "Some of these results are doubtful; see the notes after them.", "structure": {"cell": {"a": 15.729, "b": 7.918, "c": 7.963}, "sites": [["Sr", "4a", 0, 0, 0], ["Sr", "16g", 0.147, 0.1686, 0.3365], ["P", "8d", 0.1963, 0, 0], ["P", "8f", 0, 0.103, 0.6025]], "relaxed_in": "r²SCAN+rVV10", "starting_structure": "a guess, made by putting other elements into another crystal's structure, and relaxing or resizing it with learned potentials"}, "values": {"electronic_permittivity": 7.07, "refractive_index": 2.66, "principal_refractive_indices": [2.643, 2.662, 2.67], "birefringence": 0.027, "reflectance_below_the_gap": 0.205, "electronic_polarisability_Å3_per_formula_unit": 39.6, "electronic_permittivity_tensor": [[7.09, 0, 0], [0, 6.98, 0], [0, 0, 7.13]], "born_charges_e": [{"site": "Sr1", "mean": 2.47, "tensor": [[2.74, 0, 0], [0, 2.36, 0.36], [0, -0.33, 2.3]]}, {"site": "Sr2", "mean": 2.19, "tensor": [[2.22, -0.03, 0], [-0.16, 2.15, -0.04], [0.13, -0.06, 2.21]]}, {"site": "P1", "mean": -3.27, "tensor": [[-3.45, 0, 0], [0, -3.16, -0.38], [0, 0.17, -3.21]]}, {"site": "P2", "mean": -2.35, "tensor": [[-2.36, 0, 0], [0, -2.32, 0.1], [0, 0.09, -2.36]]}]}, "ground_state": {"method": "r²SCAN+rVV10", "program": "dft", "energy_above_hull_meV_per_atom": 0, "magnetic_order": "none"}, "notes_on_the_results": {"notes": ["Where the gap without exact exchange is narrow or closed, as it is here, HSE06's electronic permittivity can be far off.", "The remaining notes are on the crystal's structure and ground state.", "At its size, the gap in r²SCAN+rVV10 is typically 20 to 40% too narrow, by our tests, and can be under half the real one."]}, "run_times": {"this_property": ["HSE06 single point (18 atoms, 3×3×3 k-mesh): 1.8 min on 16 vCPUs (Intel Xeon).", "HSE06 DFPT permittivity and Born charges with their ground state (18 atoms, 3×3×3 k-mesh, further k-points of its own for the field's response): 94 s on 32 vCPUs (AMD EPYC).", "Together these used 78 vCPU-minutes."]}}